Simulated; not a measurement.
{"material": "amorphous Ge₁₅P₁₅Se₃₅Te₃₅", "nominal_atomic_percent": {"Ge": 15.0, "P": 15.0, "Se": 35.0, "Te": 35.0}, "how_its_cells_were_made": "A learned potential (a NEP) cooled 6 melts of about 100 atoms (starting temperature 1200 K) at 0.7 K/ps, under 0.3 GPa, and another, PET-MAD, annealed them. VASP, in r²SCAN+rVV10 without spin, then relaxed each glass's atoms and volume at 0 K. The melts were cooled under a load, which was chosen to bring six trial glasses near their measured densities. So fast a quench leaves more disorder than a real glass has, and the composition may really crystallise or unmix.", "cell": "Number 1 of 6. One cell's values scatter about the glass's.", "atoms_in_the_cell": {"Ge": 15, "P": 14, "Se": 34, "Te": 34}, "structure": {"method": "A learned potential's quench, last relaxed in r²SCAN+rVV10 by our DFT code.", "cubic_cell_side_angstrom": 14.501, "positions_angstrom": {"Ge": [[9.66, 7.07, 11.24], [5.92, 3.42, 0.48], [2.65, 3.34, 7.72], [7.47, 6.14, 6.96], [10.29, 14.49, 3.45], [7.15, 1.38, 13.04], [6.87, 11.41, 6.34], [13.79, 13.56, 4.43], [0.71, 2.43, 4.87], [4.27, 0.5, 9.1], [13.62, 8.12, 1.69], [11.04, 3.79, 10.34], [0.65, 11.45, 1.8], [4.03, 6.92, 7.91], [3.94, 11.72, 7.44]], "P": [[7.66, 12.13, 2.91], [3.63, 8.81, 9.32], [4.88, 11.6, 13.53], [6.47, 13.41, 1.48], [9.89, 5.97, 0.21], [5.19, 11.58, 1.22], [7.2, 14.11, 9.73], [13.08, 1.51, 11.47], [13.11, 2.09, 1.98], [8.48, 8.21, 9.51], [2.67, 11.34, 13.62], [11.74, 14.31, 11.05], [9.85, 3.84, 5.09], [6.6, 7.36, 5.11]], "Se": [[6.22, 2.52, 2.73], [11.28, 2.62, 12.39], [5.87, 5.64, 8.66], [4.88, 1.84, 13.49], [13.11, 12.51, 2.44], [11.8, 14.47, 5.31], [10.79, 1.73, 1.85], [8.18, 1.32, 10.91], [5.97, 11.09, 8.54], [2.0, 5.62, 7.73], [3.29, 2.52, 9.86], [7.92, 13.95, 14.33], [0.55, 2.31, 7.25], [14.24, 0.74, 13.26], [9.87, 12.34, 2.39], [6.27, 0.75, 7.89], [4.45, 7.71, 5.65], [5.24, 13.88, 10.95], [8.12, 3.29, 14.04], [2.34, 9.92, 7.8], [9.48, 7.16, 7.78], [12.98, 12.81, 9.86], [1.25, 0.32, 3.94], [14.0, 4.59, 13.19], [2.0, 13.01, 0.6], [14.15, 9.97, 0.23], [8.96, 4.86, 10.65], [2.66, 13.68, 8.0], [7.91, 3.91, 6.24], [8.73, 12.97, 6.48], [13.09, 3.14, 4.05], [4.86, 12.04, 5.25], [2.98, 5.69, 11.23], [7.18, 10.42, 1.34]], "Te": [[8.11, 0.36, 4.86], [10.98, 2.07, 8.4], [8.07, 9.44, 5.18], [1.39, 2.8, 13.16], [4.8, 0.45, 2.48], [10.67, 11.02, 13.0], [2.36, 12.24, 11.3], [13.68, 7.09, 5.53], [12.16, 10.85, 6.78], [11.24, 8.09, 0.44], [1.3, 6.65, 1.77], [12.97, 8.54, 7.91], [4.4, 2.83, 5.91], [1.88, 10.33, 3.78], [12.58, 9.03, 3.95], [3.09, 8.82, 1.76], [11.65, 4.26, 6.84], [8.3, 7.52, 13.42], [14.29, 11.18, 11.26], [8.3, 6.11, 2.2], [1.84, 7.95, 10.88], [12.21, 7.06, 11.95], [5.2, 9.17, 13.09], [0.11, 12.11, 6.37], [2.62, 4.05, 4.16], [8.34, 11.37, 11.57], [5.35, 5.91, 12.18], [10.28, 6.13, 4.13], [2.23, 2.9, 1.26], [5.03, 5.87, 0.4], [13.22, 4.48, 1.12], [13.08, 5.36, 9.85], [11.44, 13.58, 13.44], [9.51, 10.48, 9.25]]}}, "density": {"method": "The volume that VASP's r²SCAN+rVV10 gave after the learned potential's quench.", "known_error": "It was about 4% under the measured density in 32 chalcogenide glasses and films.", "g_per_cm3": 4.65}, "thermal_conductivity": {"method": "Calculated by the harmonic theory of Allen and Feldman, in r²SCAN+rVV10 without spin, by our plane-wave PAW DFT code. That relaxed the cell's atoms again at its volume, to 0.003 eV/Å, and found its force constants by perturbation theory, at 300 eV and Γ. They were interpolated to 4×4×4 wavevectors, with the long-ranged forces of the Born charges. A mode's diffusivity sums its couplings to the others by the heat flux, and we gave that sum's delta function a Gaussian's standard deviation of 0.37 meV, which is four spacings of the lower half of the modes. The modes have Bose–Einstein statistics, and the structure is frozen at every temperature. Anharmonicity, the long free paths of sound waves, any electrons' heat and a film's interfaces are left out.", "known_error": "It usually reads low, and it failed its check on changes. For about 35 chalcogenide glasses and films at room temperature, it gave a median of about 0.75 of the measured value, and 0.6 to 1.15 for eight in ten. Most bulk selenides read about 0.7, as did Ge₂Sb₂Te₅, the best-measured film, while one laboratory's films and two Te-rich glasses mostly read high. It followed the changes among bulk Ge–Ga–Se glasses, but among like tellurides it did worse than assuming none. Other temperatures are unchecked, and many such glasses soften or crystallise below 600 K.", "at_300_k_w_per_m_k": 0.124, "along_x_y_and_z_at_300_k_w_per_m_k": [0.121, 0.125, 0.125], "by_temperature_w_per_m_k": {"100 K": 0.115, "150 K": 0.12, "200 K": 0.122, "250 K": 0.123, "300 K": 0.124, "400 K": 0.124, "500 K": 0.125, "600 K": 0.125}}, "dielectric_response": {"method": "Perturbation theory in r²SCAN+rVV10 by our DFT code, on one shifted k-point, with the ions' part from the harmonic modes at Γ. One soft mode can dominate that part in a cell.", "known_error": "These weren't checked against measurements, and defect levels in a quenched cell's gap can inflate them. In 99 chalcogenide cells the electronic constant was a median 6% above that of a method in VASP, and the static one 9%. In this cell, the program warned that the k-points may be too few for this response.", "electronic_dielectric_constant": 10.1, "static_dielectric_constant": 13.6, "mean_born_charges_e": {"Ge": 2.4, "P": 0.61, "Se": -1.14, "Te": -0.17}}, "run_times": ["r²SCAN+rVV10 relaxation, perturbation theory with a field and Allen–Feldman sums in our DFT code (97 atoms): 903 s on 16 vCPUs (AMD EPYC)."]}